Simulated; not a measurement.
{"formula": "LiGdSi2", "space_group": "Pnma", "property": "Mössbauer parameters", "of": {"nucleus": "155Gd"}, "method": {"name": "r²SCAN", "program": "dft", "known_error": "In our tests its isomer shifts missed 17 measured ones by 0.02 mm/s on average, of a range of 0.7."}, "notes": ["The parameters are for atoms at rest. Velocities are for the γ ray of 86.5 keV. The coupling is eQVzz, for the ground level's tabulated quadrupole moment Q of +1270 mb (Stone, IAEA, INDC(NDS)-0833, 2021).", "The isomer shift is against a source in SmPd₃, from the density at the nucleus by a straight line that is fitted to the measured shifts of 17 sites. Thirteen of those sites are in closely related silicides, and none is in an oxide. In our tests on three metals, Vzz was 0.4 to 1.6 times the measured one.", "Spin–orbit coupling is left out, which can move the gradients at and beside Gd. In our tests it moved some heavy elements' by next to nothing, and Bi's in Bi₂Se₃ by over half.", "The gradients are those of the magnetic state, whose order, uneven filling of the orbitals or slight distortion can give a site a gradient or an asymmetry that the structure's symmetry forbids.", "Where the asymmetry is near 1, the signs and Vzz's axis say little.", "The remaining notes are on the crystal's structure and ground state.", "r²SCAN can choose the wrong magnetic order in a metal."], "caution": "The crystal's structure or ground state is in some doubt; see the notes after the results.", "values": {"sites": {"Gd": {"isomer_shift_mm_per_s": 0.58, "quadrupole_coupling_mm_per_s": 5.02, "Vzz_1e21_V_per_m2": 11.4, "asymmetry": 0.97}}}, "structure": {"cell": {"a": 7.708, "b": 3.794, "c": 10.316}, "sites": [["Li", "4c", 0.0086, 0.25, 0.1079], ["Gd", "4c", 0.3626, 0.25, 0.8639], ["Si", "4c", 0.2658, 0.25, 0.5687], ["Si", "4c", 0.3417, 0.25, 0.179]], "relaxed_in": "r²SCAN", "starting_structure": "a guess, made by putting other elements into another crystal's structure, and relaxing or resizing it with learned potentials"}, "ground_state": {"method": "r²SCAN", "program": "dft", "energy_above_hull_meV_per_atom": 0, "magnetic_order": "ferromagnetic", "kind_of_order_is_decided_in_this_method": false}, "notes_on_the_results": {"notes": ["At Gd the asymmetry is so near 1 that the quadrupole coupling and Vzz have no sign.", "No hyperfine field is given, since in our tests at Eu and Gd its contact part was 3 to 8 times the whole measured field.", "The remaining notes are on the crystal's structure and ground state.", "The magnetic order is undecided, since the lowest states are too close to rank with confidence."]}, "run_times": {"this_property": ["r²SCAN single point with electric field gradients, 2 runs (16 atoms, spin-polarised): 54 s (300 k-points) and 75 s (650 k-points) on 16 vCPUs (Intel Xeon)."]}}